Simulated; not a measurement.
{"formula": "La12Co5Sb", "space_group": "Immm", "property": "Mössbauer parameters", "of": {"nucleus": "121Sb"}, "method": {"name": "r²SCAN", "program": "dft", "known_error": "In our tests its isomer shifts missed 16 measured ones by 0.5 mm/s on average, and its quadrupole couplings missed 83 measured ones of various elements, three of them Sb's, by 10% in the median."}, "notes": ["The parameters are for atoms at rest. Velocities are for the γ ray of 37.13 keV. The coupling is eQVzz, for the ground level's tabulated quadrupole moment Q of −543 mb (Stone, IAEA, INDC(NDS)-0833, 2021).", "The isomer shift is against InSb, from the density at the nucleus by a straight line that is fitted to the measured shifts of 16 sites. In our tests that line put InSb itself at +0.47 mm/s, and not at zero. How well it ranks similar crystals hasn't been tested.", "Spin–orbit coupling is left out, which can move the gradients at and beside Sb. In our tests it moved some heavy elements' by next to nothing, and Bi's in Bi₂Se₃ by over half.", "The remaining notes are on the crystal's structure and ground state.", "r²SCAN puts the magnetic metals Cr, Fe and Co too low in energy beside many of their compounds, so one that has been made can seem unstable, most of all where that element is among its competing phases."], "structure": {"cell": {"a": 9.74, "b": 10.04, "c": 10.38}, "sites": [["La", "8l", 0, 0.1849, 0.1873], ["La", "8m", 0.3158, 0, 0.3283], ["La", "8n", 0.3152, 0.1758, 0], ["Co", "2a", 0, 0, 0], ["Co", "4g", 0, 0.3586, 0], ["Co", "4j", 0.5, 0, 0.1327], ["Sb", "2c", 0.5, 0.5, 0]], "relaxed_in": "r²SCAN", "starting_structure": "a calculated one from the Alexandria database"}, "values": {"sites": {"Sb": {"isomer_shift_mm_per_s": 1.06, "quadrupole_coupling_mm_per_s": 2.31, "Vzz_1e21_V_per_m2": -5.26, "asymmetry": 0.03, "Vzz_axis": "along a"}}}, "ground_state": {"method": "r²SCAN", "program": "dft", "energy_above_hull_meV_per_atom": 68, "magnetic_order": "none"}, "notes_on_the_results": {"notes": ["By Löwdin's projections, Sb's valence shell holds 1.60 s and 3.84 p electrons, of which the p orbital along the axis of Vzz holds 1.29 electrons, and the two across it 1.28 each on average. These counts move charge from anions to cations, so they compare only between sites with like neighbours, and to about 0.03 electron. In our tests an imbalance of under 0.2 electron followed the gradient poorly. In a few test crystals an s electron was worth about −19 mm/s of shift, and a p electron +1."]}, "run_times": {"this_property": ["r²SCAN single point with electric field gradients, 2 runs (18 atoms): 30 s (192 k-points) and 56 s (384 k-points) on 16 vCPUs (AMD EPYC).", "r²SCAN single point (18 atoms, 192 k-points): 35 s on 16 vCPUs (AMD EPYC).", "Together these used 32 vCPU-minutes."]}}